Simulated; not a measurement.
{"formula": "HgCoCl4", "space_group": "P-42c", "property": "relaxed structure and formation energy", "method": {"name": "r²SCAN+U+rVV10 (U = 2.3 eV on Co)", "program": "dft", "known_error": "On oxides and halides with a U in our tests, it missed measured formation enthalpies by 0.03 eV per atom and volumes by 2% on average. Its competing phases and elements may have used any of our builds. Put on one zero, their energies agreed within 0.13 meV per atom in nine of ten, but about one magnetic run in fifty ended in another state."}, "notes": ["A learned potential took the relaxation's first steps, and DFT finished it. No distortion of lower symmetry was looked for, except any that an order of spins or orbitals brings, so the crystal may be unstable against one.", "The values with spin–orbit coupling rest on a further run, with no atom moved and the spins started along c. All the others leave it out.", "The hull is built from a list of measured and predicted phases of these elements, in the same method. Most of those were relaxed by a learned potential and then loosely by DFT, which in a few left the potential's cell as it was.", "The energies of the metals with a U, and of O₂, F₂ and Cl₂, each have a shift that is fitted to measured formation enthalpies.", "The formation energy is relative to solid Hg, Co's fitted energy and Cl₂'s fitted energy.", "Our list of phases has no other structure of this formula, so none was compared.", "In our tests on five chlorides and bromides, the gap in r²SCAN with a U was up to 1.5 eV too narrow.", "r²SCAN+U+rVV10 can choose the wrong magnetic order, or give one to a crystal that really has none."], "caution": "Some of these results are doubtful; see the notes after them.", "values": {"formation_energy_eV_per_atom": -0.835, "energy_above_hull_meV_per_atom": 80, "band_gap_eV": 2.47, "gap_is_direct": false, "least_direct_gap_eV": 2.7, "density_g_per_cm3": 4.18, "volume_Å3_per_atom": 26.58, "magnetic_order": "ferromagnetic", "kind_of_order_is_decided_in_this_method": false, "net_moment_μB_per_formula_unit": 3.0, "formation_energy_with_spin_orbit_eV_per_atom": -0.834, "band_gap_with_spin_orbit_eV": 2.47, "dimensions_of_bonding": 3, "is_polar": false, "nearest_neighbours_Å": {"Co–Cl": 2.28, "Hg–Cl": 2.51}, "neighbours": {"Hg": "4 Cl at 2.51 Å [HgCl₄ tetrahedron]", "Co": "4 Cl at 2.28 Å [CoCl₄ tetrahedron, angles 103 to 114°]", "Cl": "1 Co at 2.28 Å and 1 Hg at 2.51 Å (Co–Cl–Hg 107°)"}, "shortest_distances_of_other_pairs_Å": {"Hg–Co": 3.85}, "lowest_mixture_of_other_formulas": [{"formula": "CoCl2", "space_group": "R-3m", "share_of_atoms": 0.5, "formation_energy_eV_per_atom": -1.06, "structure_is_from": "the Materials Project"}, {"formula": "HgCl2", "space_group": "Pnma", "share_of_atoms": 0.5, "formation_energy_eV_per_atom": -0.77, "structure_is_from": "the Materials Project"}], "energy_above_that_mixture_meV_per_atom": 80}, "structure": {"cell": {"a": 5.38, "c": 11.021}, "sites": [["Hg", "2e", 0, 0, 0], ["Co", "2b", 0.5, 0, 0.25], ["Cl", "8n", 0.2645, 0.2707, 0.6337]], "relaxed_in": "r²SCAN+U+rVV10 (U = 2.3 eV on Co)", "before_relaxation": {"source": "a calculated one from the Alexandria database", "space_group": "P-42c", "cell": {"a": 5.947, "c": 10.54}, "sites": [["Hg", "2e", 0, 0, 0], ["Co", "2b", 0.5, 0, 0.25], ["Cl", "8n", 0.2285, 0.2821, 0.632]]}}, "notes_on_the_results": {"notes": ["Another state ties with parallel spins, which are shown by convention.", "The lowest orders that were compared lie within 1 meV per magnetic atom of each other, so in this method the crystal would order only below about 10 K, if at all, unless other pairs of spins couple more strongly.", "Through its 4 Cl, Hg shares corners with 4 Co. Through its 4 Cl, Co shares corners with 4 Hg.", "The magnetic order is undecided, since the lowest states are too close to rank with confidence.", "The gap depends on the order: in r²SCAN+U+rVV10 and on the same k-points, another state, with opposed spins and no net moment, has a gap that is 0.19 eV wider.", "Occupations of the d shells' natural orbitals, out of 1 for each spin, with U = 2.3 eV on Co: Co, majority 1.00 × 4, 0.99 and minority 1.00, 0.99, 0.12, 0.11, 0.10.", "The electrons with a U may settle in several states, and this is the lowest that a search found in this cell.", "The band gap runs from the top of the valence bands at A in the minority spin to the bottom of the conduction bands at Γ in the other. The least direct gap within one spin lies at Γ."]}, "run_times": {"relaxation_and_ground_state": ["The learned potential PET-OMat, first guess at the structure, which DFT may not use (12 atoms): 7 s on 4 vCPUs (Intel Xeon).", "r²SCAN+U+rVV10 single point, 11 runs (12 atoms, spin-polarised): from 14 s to 33 s (both of those: 36 k-points) on 4 vCPUs, summing to 4.5 min.", "r²SCAN+U+rVV10 single point, 10 runs (spin-polarised): from 6 s (24 atoms, 16 k-points, light settings) to 38 s (48 atoms, 32 k-points) on 16 vCPUs, summing to 2.9 min.", "r²SCAN+U+rVV10 search for the lowest filling of the orbitals, 2 runs (12 atoms, 8 k-points, spin-polarised, light settings): 32 to 36 s each on 4 vCPUs.", "r²SCAN+U+rVV10 relaxation, 2 runs (12 atoms, spin-polarised): 10 s (36 k-points, 7 steps) and 18 s (32 k-points, 2 steps) on 16 vCPUs.", "r²SCAN+U+rVV10 single point (12 atoms, 18 k-points, light settings): 35 s on 4 vCPUs (Intel Xeon).", "r²SCAN+U+rVV10 single point with band energies, 2 runs (12 atoms, 128 k-points, spin-polarised): 11 s (bands at 12 k-points) and 19 s (bands at 43 k-points) on 16 vCPUs.", "r²SCAN+U+rVV10 single point with band energies (12 atoms, 18 k-points, bands at 11 k-points, spin-polarised): 36 s on 4 vCPUs (Intel Xeon).", "r²SCAN+U+rVV10+SOC single point with band energies (12 atoms, 18 k-points, bands at 11 k-points): 8 s on 16 vCPUs (AMD EPYC).", "Together these used 92 vCPU-minutes."]}}